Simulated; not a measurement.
{"formula": "Tl4Ta2S11", "space_group": "P-1", "property": "relaxed structure and ground state", "method": {"name": "PBE", "program": "dft", "in_general": "The crystal is relaxed with density functional theory in a plane-wave PAW code, using PBE, a GGA functional, with spin. DFT starts from a learned potential's guess (PET-MAD or PET-OMat) where that lies near the starting structure, and from the starting structure too where the guess goes far. A few collinear magnetic orders are tried wherever a moment survives, and the relaxation keeps the starting symmetry unless such an order lowers it. All this is at 0 K, for perfectly ordered crystals, without zero-point energy, spin–orbit coupling, a Hubbard U or long-range dispersion forces.", "caveats": ["Spin–orbit coupling, which is left out, may narrow this gap. In our tests on 202 insulators with thallium, pooled over methods from PBE and r²SCAN to hybrids and G₀W₀, it took 0.15 eV off the gap in the median, and up to 1.0."]}, "values": {"volume_Å3_per_atom": 28.55, "density_g_per_cm3": 5.24, "formation_energy_eV_per_atom": -0.581, "band_gap_eV": 1.51, "least_direct_gap_eV": 1.55, "magnetic_order": "none"}, "structure": {"cell": {"a": 8.233, "b": 9.207, "c": 13.502, "alpha": 72.26, "beta": 89.24, "gamma": 84.86}, "sites": [["Tl", "2i", -0.0018, 0.2603, 0.3918], ["Tl", "2i", 0.2707, 0.5773, 0.9147], ["Tl", "2i", 0.2877, 0.0343, 0.9239], ["Tl", "2i", 0.4548, 0.2408, 0.5241], ["Ta", "2i", 0.1663, 0.8881, 0.3083], ["Ta", "2i", 0.373, 0.6423, 0.193], ["S", "2i", 0.0151, 0.3132, 0.6205], ["S", "2i", 0.08, 0.9309, 0.7545], ["S", "2i", 0.1104, 0.5795, 0.145], ["S", "2i", 0.1152, 0.8135, 0.1278], ["S", "2i", 0.1383, 0.1295, 0.1679], ["S", "2i", 0.2269, 0.9564, 0.4538], ["S", "2i", 0.2307, 0.6048, 0.3846], ["S", "2i", 0.405, 0.5049, 0.6884], ["S", "2i", 0.4498, 0.3652, 0.2503], ["S", "2i", 0.4518, 0.8651, 0.2467], ["S", "2i", 0.4966, 0.2877, 0.9656]], "relaxed_in": "PBE", "starting_structure": "a measured one from the Crystallography Open Database", "before_relaxation": {"space_group": "P-1", "cell": {"a": 7.837, "b": 8.902, "c": 13.176, "alpha": 72.69, "beta": 88.74, "gamma": 85.67}, "sites": [["Tl", "2i", 0.0016, 0.2809, 0.382], ["Tl", "2i", 0.249, 0.5836, 0.9148], ["Tl", "2i", 0.2805, 0.0342, 0.9317], ["Tl", "2i", 0.4362, 0.2377, 0.5264], ["Ta", "2i", 0.1626, 0.8912, 0.3095], ["Ta", "2i", 0.3792, 0.6347, 0.1955], ["S", "2i", 0.027, 0.3195, 0.6167], ["S", "2i", 0.0966, 0.9327, 0.7501], ["S", "2i", 0.104, 0.5601, 0.1519], ["S", "2i", 0.107, 0.8018, 0.13], ["S", "2i", 0.1286, 0.1423, 0.1677], ["S", "2i", 0.2274, 0.9607, 0.4554], ["S", "2i", 0.2299, 0.5995, 0.3903], ["S", "2i", 0.3858, 0.5087, 0.6865], ["S", "2i", 0.4588, 0.3504, 0.2578], ["S", "2i", 0.4595, 0.8722, 0.243], ["S", "2i", 0.4888, 0.2976, 0.967]]}}, "measured": ["Measured at an unlisted temperature: a = 7.837 Å, b = 8.902 Å, c = 13.176 Å, α = 72.69°, β = 88.74° and γ = 85.67° (Teske and Bensch, Zeitschrift für anorganische und allgemeine Chemie 627, 385, 2001; COD 1535383). The relaxed volume is 10.9% larger. In the measured cell, the relaxed fractional coordinates put every atom within 0.20 Å of its measured place."], "notes_on_the_results": {"notes": ["Relaxed Tl₄Ta₂S₁₁: space group P-1, 34 atoms in the primitive cell, 28.55 Å³ per atom, 5.24 g/cm³", "Neighbours: Tl1 has 9 S (4 at 3.12 to 3.28 and 5 at 3.71 to 3.88 Å) [1 more S at 3.99 Å]. Tl2 and Tl3 have 6 S at 3.01 to 3.55 Å [1 more S at 3.76 to 3.82 Å]. Tl4 has 5 S at 3.02 to 3.52 Å [3 more S at 3.65 to 3.75 Å]. Ta1 and Ta2 have 7 S at 2.31 to 2.77 Å [distorted TaS₇ pentagonal bipyramid]. S1 and S3 have 1 S at 2.09 to 2.10 Å, 1 Ta at 2.43 to 2.44 Å (S–S–Ta 67°) and 1 Tl at 3.28 to 3.37 Å. S2 has 1 S at 2.10 Å, 1 Ta at 2.49 Å (S–S–Ta 63°) and 3 Tl (1 at 3.13, 1 at 3.28 and 1 at 3.55 Å). S4 has 1 S at 2.10 Å, 2 Ta at 2.52 and 2.77 Å and 2 Tl at 3.28 and 3.48 Å. S5 and S8 have 1 S at 2.10 Å, 1 Ta at 2.44 to 2.46 Å (S–S–Ta 65 to 66°) and 2 Tl at 3.37 to 3.82 Å. S6 has 1 Ta at 2.31 Å and 3 Tl (1 at 3.02, 1 at 3.12 and 1 at 3.13 Å). S7 has 1 S at 2.09 Å, 2 Ta at 2.51 and 2.76 Å and 1 Tl at 3.47 Å. S9 has 1 S at 2.10 Å, 1 Ta at 2.46 Å (S–S–Ta 65°) and 2 Tl at 3.15 and 3.52 Å. S10 has 2 Ta at 2.50 and 2.51 Å (87° apart) and 2 Tl at 3.04 and 3.11 Å. S11 has 1 Ta at 2.32 Å and 4 Tl at 3.01 to 3.26 Å. The shortest Ta–Ta distance is 3.44 Å, Tl–Ta 3.76 Å and Tl–Tl 3.98 Å.", "Formation energy: −0.581 eV per atom, from hcp Tl (space group P6_3/mmc), bcc Ta (space group Im-3m) and orthorhombic S₈ (space group Fddd).", "Magnetism: no moments survive from a start with parallel spins.", "Band gap (PBE): 1.51 eV, indirect, from a point near k = (−0.17, 0.23, 0.06) to a point near k = (−0.28, 0.44, 0.58). At their nearest, the two edges' k-points lie 0.27 Å⁻¹ apart. The least direct gap is 1.55 eV, at a point near k = (−0.23, 0.4, 0.58). Spin–orbit coupling, which is left out, may narrow this gap. In our tests on 202 insulators with thallium, pooled over methods from PBE and r²SCAN to hybrids and G₀W₀, it took 0.15 eV off the gap in the median, and up to 1.0. Here k is in the reciprocal axes of the conventional cell."]}, "run_times": {"this_calculation": ["The learned potential PET-MAD, first guess at the structure, which DFT may not use (34 atoms): 15 s on 4 vCPUs (Intel Xeon).", "PBE single point (34 atoms, 18 k-points, spin-polarised): 18 s on 16 vCPUs (Intel Xeon).", "PBE relaxation, 2 runs (34 atoms): 28 s (48 k-points, 2 steps) and 57 s (18 k-points, 12 steps) on 16 vCPUs (Intel Xeon).", "PBE single point with band energies, 3 runs (34 atoms, 18 k-points): from 18 s (bands at 45 k-points) to 45 s (bands at 84 k-points) on 16 vCPUs, summing to 89 s.", "Together these used 52 vCPU-minutes."]}}